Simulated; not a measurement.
{"formula": "WO3", "space_group": "P-42_1m", "property": "Seebeck coefficient against doping and temperature", "of": {"carriers": "electrons"}, "method": {"name": "Boltzmann equation at a constant relaxation time, on HSE06's bands with spin–orbit coupling, as our own script fitted them to its levels and r²SCAN's", "program": "The DFT code and BoltzTraP2 26.3.1"}, "notes": ["BoltzTraP2 interpolated the bands from 184 k-points that symmetry leaves distinct, and misses further points near the edges by about 1 meV.", "Each mass is that of one parabolic band with as many electrons and the same conductivity or Seebeck coefficient.", "While one sign of carrier conducts, the coefficient depends on how the relaxation time changes with energy, and not on its length. The second set of values has scattering in proportion to the density of states, which in doped crystals missed measurements by more, nearly always falling short, and sometimes had the wrong sign.", "The highest power factor is sought among the dopings of 10¹⁷ to 10²¹ per cm³ that give the coefficient the carriers' own sign, and leave the Fermi level within 0.5 eV of the gap.", "Doping only moves the Fermi level in the static crystal's bands, which is crude at 10²¹ per cm³. Phonon drag and polarons are left out, and whether the crystal can be so doped or so heated isn't calculated.", "The remaining notes are on the crystal's structure and ground state.", "The gap in r²SCAN is typically 20 to 30% too narrow, by our tests."], "caution": "Some of these results are doubtful; see the notes after them.", "structure": {"cell": {"a": 7.563, "c": 3.901}, "sites": [["W", "4e", 0.2309, 0.7309, 0.0599], ["O", "4e", 0.2437, 0.7437, 0.5093], ["O", "8f", 0.0057, 0.2509, 0.005]], "relaxed_in": "r²SCAN", "starting_structure": "a calculated one from the Materials Project"}, "values": {"net_doping_per_cm3": [1e+18, 1e+19, 1e+20, 1e+21], "seebeck_coefficient_microvolt_per_K": {"300 K": [-491, -298, -133, -20], "600 K": [-584, -387, -196, -41], "900 K": [-628, -430, -234, -65]}, "seebeck_coefficient_with_scattering_by_density_of_states_microvolt_per_K": {"300 K": [-409, -221, -96, -13], "600 K": [-533, -338, -166, -22], "900 K": [-592, -395, -207, -33]}, "seebeck_coefficient_by_axis_microvolt_per_K": {"a": {"300 K": [-492, -299, -134, -20], "600 K": [-585, -388, -196, -40], "900 K": [-628, -430, -234, -62]}, "c": {"300 K": [-417, -222, -55, -57], "600 K": [-502, -305, -123, -240], "900 K": [-613, -419, -257, -319]}}, "conductivity_over_relaxation_time_1e18_per_ohm_m_s": {"300 K": [0.073, 0.72, 7.1, 61], "600 K": [0.07, 0.7, 6.9, 60], "900 K": [0.068, 0.68, 6.7, 59]}, "conductivity_over_relaxation_time_by_axis_1e18_per_ohm_m_s": {"a": {"300 K": [0.11, 1.1, 11, 91], "600 K": [0.1, 1.0, 10, 90], "900 K": [0.1, 1.0, 10, 87]}, "c": {"300 K": [0.0027, 0.025, 0.13, 0.36], "600 K": [0.0014, 0.013, 0.093, 0.71], "900 K": [0.001, 0.0098, 0.084, 1.7]}}, "fermi_level_above_the_conduction_band_bottom_eV": {"300 K": [-0.08, -0.01, 0.07, 0.38], "600 K": [-0.21, -0.09, 0.05, 0.38], "900 K": [-0.37, -0.19, 0.0, 0.37]}, "conductivity_mass_in_electron_masses": {"300 K": [0.39, 0.39, 0.4, 0.46], "600 K": [0.4, 0.4, 0.41, 0.47], "900 K": [0.41, 0.41, 0.42, 0.48]}, "seebeck_mass_in_electron_masses": {"300 K": [0.98, 1.0, 1.1, 0.66], "600 K": [1.0, 1.0, 1.0, 0.69], "900 K": [0.94, 0.94, 0.92, 0.73]}, "highest_power_factor_over_relaxation_time_1e10_W_per_m_K2_s": {"300 K": 13, "600 K": 28, "900 K": 42}, "doping_at_that_power_factor_per_cm3": {"300 K": 1e+20, "600 K": 2e+20, "900 K": 2e+20}, "seebeck_coefficient_at_that_power_factor_microvolt_per_K": {"300 K": -133, "600 K": -160, "900 K": -165}, "gap_of_these_bands_eV": 2.43}, "ground_state": {"method": "r²SCAN", "program": "dft", "energy_above_hull_meV_per_atom": 0, "magnetic_order": "none"}, "notes_on_the_results": {"notes": ["The bands are r²SCAN's, corrected by a fit to HSE06's own levels at 39 k-points. Near the edges the fit misses a point that is left out of it by about 2 meV, on average.", "The bands have a gap of 2.43 eV, against a gap of 1.56 eV in r²SCAN with spin–orbit coupling.", "Within 0.3 eV of their bottom, the conduction bands have minima at Γ (one valley).", "The values without an axis are for grains of all orientations side by side. It can conduct under 5% as well along c as it does at best, so the coefficient there is of little use."], "on_the_method": {"known_error": "In our only tests with gaps over 1 eV in r²SCAN, on three oxides and TiCoSb, whose gaps reach 2.2 eV, it fell short of all 14 measured coefficients, typically by a third."}}, "run_times": {"this_property": ["r²SCAN+SOC single point with band energies, 4 runs (16 atoms, 54 k-points): from 13 s (bands at 9 k-points) to 38 s (bands at 95 k-points) on 16 vCPUs (AMD EPYC), summing to 1.8 min.", "Gaussian-process model of a hybrid's correction to the bands, 3 runs: 1 to 2 s each on 4 vCPUs (AMD EPYC), summing to 5 s.", "HSE06+SOC single point with band energies, 4 runs (16 atoms, 45 k-points, light settings): from 87 s to 2.4 min (both of those: bands at 9 k-points) on 32 vCPUs (AMD EPYC), summing to 7.5 min.", "BoltzTraP2, band interpolation and Boltzmann transport (16 atoms, 34 bands, 184 irreducible k-points): 5 s on 4 vCPUs (AMD EPYC).", "BoltzTraP2, band interpolation and search for valleys (16 atoms, 34 bands, 184 irreducible k-points): 2 s on 4 vCPUs (AMD EPYC).", "Together these used 4.5 vCPU-hours."]}}